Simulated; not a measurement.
{"formula": "Hf2Ni6Ga", "space_group": "P-3m1", "property": "optical response and colour of a metal", "method": {"name": "r²SCAN", "program": "dft", "known_error": "In our tests on 21 metals, its reflectance near 633 nm missed the measured one by 4 percentage points in the median, but by 19 to 28 in copper, TiN and AuAl₂, and in an earlier test by 38 in VN."}, "notes": ["The spectrum is that of independent particles, without local fields or spin–orbit coupling. The free electrons' damping isn't calculated, but taken as 0.1 eV. The transitions between bands are smeared by 0.1 eV, and their lifetimes, which would smooth peaks and dips, are left out.", "A reflectance is a flat surface's at normal incidence, and the colour is that of its mirror reflection in daylight. They and ε are means over polarisations. The film is free-standing and has that mean ε, and the sunlight is AM1.5G. The sphere is far smaller than the wavelength, and a value for a range is a mean over photon energy.", "The lowest plasmon is taken as the first energy at which ε₁ rises through zero with an ε₂ under 2, or under 5 if that zero is sharp. The strongest peak of energy loss can lie far higher. Over 8 eV ε₁ often grazes zero, so the plasmon can be many eV wide, and another zero could have counted. Its energy hasn't been tested against measurement."], "values": {"unscreened_plasma_energy_of_free_electrons_eV": 3.52, "least_unscreened_plasma_energy_over_polarisations_eV": 3.07, "polarisation_of_plasmon_and_onset": "along c", "lowest_plasmon_eV": 15.23, "interband_onset_eV": null, "reflectance_percent": {"450 nm": 56, "550 nm": 60, "633 nm": 61, "650 nm": 62}, "permittivity_at_633_nm": {"ε1": -4.3, "ε2": 24}, "interband_ε2": {"0.5 eV": 82, "0.75 eV": 52, "1 eV": 39, "1.25 eV": 33, "1.5 eV": 32, "2 eV": 24, "3 eV": 13, "5 eV": 7.8}, "plasmonic_quality_−ε1/ε2_at_633_nm": 0.17, "colour_CIELAB": {"L*": 82, "a*": -1, "b*": 4, "C*": 4}, "sunlight_absorbed_by_an_opaque_piece_percent": 38, "daylight_through_a_10_nm_film_percent": 19, "width_of_hyperbolic_range_eV": 0.0, "absorption_of_a_small_sphere_in_water_um2_per_um3": {"400 to 700 nm": 15, "700 to 1350 nm": 4.1}, "mean_interband_ε2_from_800_to_2500_nm": 43}, "structure": {"cell": {"a": 5.028, "c": 5.378}, "sites": [["Hf", "2d", "1/3", "2/3", 0.1617], ["Ni", "6i", 0.1759, 0.8241, 0.6715], ["Ga", "1a", 0, 0, 0]], "relaxed_in": "r²SCAN", "starting_structure": "a calculated one from the Alexandria database"}, "ground_state": {"method": "r²SCAN", "program": "dft", "energy_above_hull_meV_per_atom": 91, "magnetic_order": "none"}, "notes_on_the_results": {"notes": ["The free electrons' plasma energy is 3.52 eV (3.1 across c and 4.3 along c). The plasmon is given for light polarised along c, where the crystal conducts best. That polarisation's ε₁ first rises through zero at 3.41 eV, but with an ε₂ of 10 that is too damped to count as a plasmon. The lowest zero that is sharp, or has little loss, is the plasmon at 15.23 eV.", "For light polarised along c, the ε₂ of the transitions between bands is already over 1 at 0.3 eV, the lowest energy that is looked at, so no onset is given. A clear window, in which it stays under 1 just above the plasmon, is looked for only where the plasmon lies under 5 eV.", "At 633 nm, depending on the polarisation, it reflects 59% across c and 64% along c, a contrast of 5 points.", "The absorption of a small sphere of it in water has no strong, clear peak between 0.5 and 5 eV, but rises to 67 μm² per μm³ by 5 eV. The sphere's plasmon needs ε₁ near −3.5 and a small ε₂.", "From 0.94 eV to 1.68 eV, ε₁ is negative for one polarisation and positive for another, and that is the widest of several such stretches. But to count as hyperbolic it has to be larger in size than ε₂ in both, and no such range is 0.05 eV wide. Within that stretch it comes nearest at 1.48 eV, where ε is 4.4 + 34i across c and −7.4 + 28i along c."]}, "run_times": {"this_property": ["r²SCAN single point with independent-particle optics (9 atoms, 600 k-points, 166 bands, k·p interpolation between the k-points): 3.8 min on 4 vCPUs (Intel Xeon)."]}}